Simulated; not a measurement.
{"material": "amorphous SiO₂/largely crystalline HfO₂ with an oxide layer of 75% Ba and 25% Ta", "family": "dipole layers between amorphous silica and largely crystalline hafnia", "design": {"dopant": "Ta", "codopant": "Ba", "share": 75}, "added_cations_1e14_per_cm2": {"Ba": 5.44, "Ta": 1.81}, "method": "Learned potentials made this structure. NEP89 quenched the two films, and PET-MAD relaxed them, and then, with every mass set to 25 u, melted the middle of the stack at 5000 K, held it at 3200 K for 4.5 ps, cooled it to 1400 K in 9 ps and then to 100 K, and relaxed it. r²SCAN at 500 eV (PAW, Γ point, dipole correction) then relaxed it for up to 12 steps, towards 0.12 eV/Å. Atoms tagged 0 stayed where the potentials put them, and those tagged 2 moved as one body. The undoped stacks' and crystalline oxides' values were calculated beforehand in the DFT code, with the same PAW files. A threshold shift is the vacuum step of a blank, which is the same stack with a layer of HfO₂, less this stack's.", "check_against_measurements": "This method missed its check: for six elements, differences between mean shifts were 0.32 V off, where 0.25 was allowed and predicting no change gives 0.44. That supports a large change's direction, and not its size. The other quantities are unchecked. No measured shift was compared for Ba.", "limits": "There is no silicon channel, gate metal or fixed charge, and the layer was put at the interface by hand. The potentials have no explicit long-range electrostatics. PET-MAD's energies favour large dipoles more than r²SCAN's do, so it probably exaggerates differences between layers. The slab's free faces can set its gap. The melt's height is fixed by an assumed volume for each oxide, which the added thickness mostly repeats.", "note": "This is one small glass. Its step scatters from glass to glass by 0.6 to 1.2 V, depending on the layer, so only the mean of many is a prediction. A state's shares are as the DFT code divides it among the atoms, and another division would give other shares.", "zero_of_the_shifts": "The blank only adds HfO₂ to HfO₂, which should shift nothing, yet its vacuum step lies 0.26 ± 0.05 V from that of the stack with no layer, for an unknown cause. So the zero of these shifts is unsure by about that much, and those from the blank were mostly more negative than the measured ones.", "threshold_shift_of_all_cells_V": {"mean": -1.09, "standard_error": 0.079, "cells": 127, "mean_from_the_stack_with_no_layer": -0.825}, "r2SCAN": {"vacuum_step_hafnia_less_silica_eV": 0.719, "slab_gap_eV": 3.537, "highest_filled_state_shares": {"Si": 0.0, "O": 0.95, "Hf": 0.05, "Ba": 0.0, "Ta": 0.0}, "lowest_empty_state_shares": {"Si": 0.29, "O": 0.67, "Hf": 0.0, "Ba": 0.03, "Ta": 0.01}, "threshold_shift_V": -2.694, "largest_force_left_eV_per_angstrom": 0.166, "dopants": {"Ba": {"effective_coordination_number": 5.57, "oxygen_bond_angstrom": 2.73, "share_of_its_oxygens_on_Si": 0.64, "share_of_its_oxygens_on_Hf": 0.39}, "Ta": {"effective_coordination_number": 4.08, "oxygen_bond_angstrom": 1.882, "share_of_its_oxygens_on_Si": 0.56, "share_of_its_oxygens_on_Hf": 0.22}}, "Si_O_Si_bridges": 40, "oxygens_on_one_Si": 16, "O_O_bonds": 0}, "structure_from_the_learned_potentials": {"cell_angstrom": [10.5, 10.5, 30.0], "elements": "Si Si O O O Si O Si Si O O Si O O Si O O O O O O Si O O Si Si Si Si O O O Si O O O O Si O Si O O O O O Si O O O Si O O Si O Si O O Si O O O Si O Si O O O O O Si O Si O O O O Hf O Hf O Hf O O Hf O Hf Hf O O Hf O O O Hf O Hf O Hf O O O Hf O Hf O Hf Hf O Hf O O O O O O O O O O O O Hf O O O O Hf Hf O O Hf O O O Hf Hf Hf O Hf O O Hf O O O Ba O Ta O Ba O O O O Ba Ba O O O O Ba O Ba Ta", "tags": "0110110001000111101101101011110110011101111111001001001110100000110001002121111122221222211212122111112211122121112121212212121212222122211122111111111111111111111", "positions_angstrom": [[5.265, 9.789, 6.371], [7.519, 5.77, 9.457], [9.678, 4.927, 13.896], [4.364, 3.748, 6.776], [8.582, 5.255, 10.554], [0.21, 5.863, 12.969], [2.082, 4.79, 7.426], [4.171, 7.804, 8.384], [0.012, 1.104, 7.098], [4.447, 10.494, 11.981], [4.382, 6.175, 8.104], [0.307, 8.926, 6.106], [2.952, 1.602, 7.581], [8.366, 9.402, 12.16], [9.622, 8.543, 11.638], [4.429, 3.758, 13.294], [4.917, 7.808, 12.304], [5.263, 8.869, 7.748], [9.841, 7.242, 12.656], [0.56, 9.295, 11.781], [6.665, 4.502, 8.896], [4.928, 6.859, 10.987], [1.803, 2.928, 9.301], [0.81, 10.486, 6.21], [1.31, 10.0, 13.065], [8.231, 9.89, 6.343], [0.304, 7.811, 17.173], [4.33, 9.172, 13.061], [4.237, 5.401, 11.213], [1.956, 0.876, 12.431], [0.596, 0.721, 8.596], [4.037, 3.028, 14.72], [5.424, 2.181, 15.011], [3.448, 6.298, 5.735], [4.139, 8.991, 5.445], [3.034, 6.717, 16.481], [3.228, 1.014, 11.477], [9.894, 3.018, 11.206], [2.056, 1.378, 8.914], [5.224, 9.385, 14.356], [9.274, 8.265, 9.983], [0.371, 7.354, 18.779], [6.428, 6.747, 10.281], [3.81, 4.447, 15.501], [10.033, 4.419, 10.523], [3.603, 2.574, 11.25], [1.498, 8.148, 5.315], [10.365, 4.466, 8.903], [6.761, 2.657, 15.881], [6.758, 9.815, 5.684], [2.825, 8.132, 7.526], [6.481, 3.038, 9.647], [8.307, 6.558, 8.196], [2.994, 7.885, 5.918], [4.137, 7.902, 9.974], [2.875, 0.491, 9.972], [4.488, 3.848, 11.724], [8.932, 0.849, 6.735], [0.38, 10.277, 14.323], [9.318, 9.075, 5.417], [3.603, 5.219, 6.996], [0.397, 2.699, 6.987], [4.455, 2.186, 7.382], [5.073, 0.924, 6.545], [5.979, 3.503, 11.168], [1.533, 5.842, 13.923], [5.297, 2.321, 8.781], [10.45, 8.149, 7.525], [1.056, 3.74, 8.096], [2.722, 9.132, 13.436], [9.045, 8.014, 8.354], [8.076, 9.159, 7.776], [2.103, 5.767, 24.625], [7.865, 1.49, 15.709], [9.098, 5.767, 24.622], [8.972, 8.746, 19.258], [5.588, 4.647, 20.978], [3.871, 6.029, 20.535], [7.824, 6.631, 15.868], [7.406, 0.867, 20.561], [9.092, 2.958, 24.681], [2.097, 0.517, 24.631], [0.35, 1.809, 24.259], [0.354, 0.555, 22.676], [9.087, 3.495, 19.274], [9.105, 9.646, 23.162], [9.103, 0.518, 24.633], [0.349, 3.282, 22.873], [3.851, 7.057, 24.257], [7.306, 4.764, 19.043], [5.598, 7.201, 20.942], [5.6, 8.207, 24.684], [7.328, 6.06, 20.554], [5.596, 0.517, 24.618], [2.152, 8.705, 19.276], [7.358, 0.55, 22.675], [2.101, 4.395, 23.154], [9.039, 4.696, 21.009], [2.186, 4.671, 20.951], [2.068, 1.991, 20.679], [5.637, 3.322, 19.242], [0.316, 9.885, 19.19], [9.096, 4.392, 23.156], [7.336, 5.803, 22.675], [0.341, 6.084, 20.566], [3.803, 0.875, 20.493], [2.182, 9.932, 20.963], [5.594, 4.397, 23.158], [2.103, 2.959, 24.682], [2.082, 7.207, 20.669], [2.101, 8.209, 24.683], [9.102, 7.225, 20.637], [1.69, 4.039, 17.057], [7.286, 9.965, 19.063], [7.355, 8.528, 22.872], [7.445, 2.232, 19.058], [5.596, 5.765, 24.636], [9.028, 9.942, 20.997], [3.838, 0.548, 22.67], [0.336, 4.687, 19.209], [5.601, 9.638, 23.154], [5.593, 2.957, 24.682], [0.328, 2.188, 18.816], [3.852, 8.524, 22.864], [5.564, 9.943, 21.059], [3.846, 1.808, 24.251], [2.104, 3.499, 19.165], [3.848, 3.271, 22.857], [5.583, 1.911, 20.731], [7.35, 7.056, 24.259], [0.354, 8.528, 22.862], [0.355, 5.804, 22.67], [7.343, 3.277, 22.863], [0.349, 0.87, 20.526], [0.353, 7.061, 24.253], [2.102, 9.645, 23.156], [3.855, 5.8, 22.673], [5.598, 8.664, 19.547], [3.814, 2.236, 18.893], [9.213, 4.02, 17.094], [7.346, 1.811, 24.253], [9.106, 8.207, 24.685], [3.944, 4.75, 18.957], [9.175, 2.0, 20.789], [3.547, 10.315, 16.097], [9.412, 8.66, 17.15], [8.872, 5.174, 15.674], [7.524, 1.897, 9.979], [0.189, 1.719, 16.251], [7.178, 7.48, 18.954], [3.983, 7.499, 18.997], [2.818, 2.038, 14.957], [0.543, 5.322, 11.471], [5.478, 5.923, 16.93], [8.144, 2.579, 12.671], [1.624, 8.777, 17.155], [6.028, 3.271, 17.189], [7.406, 4.0, 15.086], [3.878, 9.982, 18.938], [8.026, 9.287, 14.914], [0.202, 6.442, 16.221], [6.747, 10.003, 10.221], [2.105, 5.386, 15.798]]}, "structure_after_r2SCAN": {"cell_angstrom": [10.5, 10.5, 30.0], "elements": "Si Si O O O Si O Si Si O O Si O O Si O O O O O O Si O O Si Si Si Si O O O Si O O O O Si O Si O O O O O Si O O O Si O O Si O Si O O Si O O O Si O Si O O O O O Si O Si O O O O Hf O Hf O Hf O O Hf O Hf Hf O O Hf O O O Hf O Hf O Hf O O O Hf O Hf O Hf Hf O Hf O O O O O O O O O O O O Hf O O O O Hf Hf O O Hf O O O Hf Hf Hf O Hf O O Hf O O O Ba O Ta O Ba O O O O Ba Ba O O O O Ba O Ba Ta", "tags": "0110110001000111101101101011110110011101111111001001001110100000110001002121111122221222211212122111112211122121112121212212121212222122211122111111111111111111111", "positions_angstrom": [[5.265, 9.789, 6.371], [7.516, 5.777, 9.454], [9.959, 5.251, 13.761], [4.364, 3.748, 6.776], [8.581, 5.278, 10.557], [0.378, 6.199, 12.766], [2.082, 4.79, 7.426], [4.171, 7.804, 8.384], [0.012, 1.104, 7.098], [4.592, 10.575, 11.844], [4.382, 6.175, 8.104], [0.307, 8.926, 6.106], [2.952, 1.602, 7.581], [8.524, 9.716, 11.986], [9.755, 8.805, 11.505], [3.843, 3.818, 13.099], [5.027, 7.892, 12.264], [5.263, 8.869, 7.748], [9.914, 7.509, 12.494], [0.711, 9.527, 11.608], [6.665, 4.502, 8.896], [4.951, 6.928, 10.963], [1.797, 2.926, 9.292], [0.81, 10.486, 6.21], [1.45, 10.145, 12.96], [8.231, 9.89, 6.343], [0.524, 8.705, 16.873], [4.456, 9.289, 12.973], [4.207, 5.499, 11.125], [2.176, 1.046, 12.455], [0.596, 0.721, 8.596], [3.969, 3.599, 14.714], [5.473, 2.885, 14.774], [3.448, 6.298, 5.735], [4.139, 8.991, 5.445], [3.367, 7.648, 15.974], [3.356, 1.084, 11.379], [10.031, 3.163, 11.281], [2.056, 1.378, 8.914], [5.408, 9.604, 14.199], [9.328, 8.358, 9.927], [0.56, 8.326, 18.496], [6.438, 6.783, 10.238], [3.94, 5.161, 15.168], [10.082, 4.525, 10.522], [3.741, 2.598, 10.975], [1.498, 8.148, 5.315], [10.365, 4.466, 8.903], [6.8, 3.338, 15.672], [6.758, 9.815, 5.684], [2.825, 8.132, 7.526], [6.425, 3.091, 9.705], [8.307, 6.558, 8.196], [2.994, 7.885, 5.918], [4.13, 7.95, 9.961], [2.86, 0.466, 9.952], [4.386, 3.938, 11.637], [8.932, 0.849, 6.735], [0.458, 10.388, 14.162], [9.318, 9.075, 5.417], [3.603, 5.219, 6.996], [0.397, 2.699, 6.987], [4.455, 2.186, 7.382], [5.073, 0.924, 6.545], [5.947, 3.64, 11.223], [1.736, 6.398, 13.6], [5.297, 2.321, 8.781], [10.45, 8.149, 7.525], [1.056, 3.74, 8.096], [2.847, 9.25, 13.283], [9.045, 8.014, 8.354], [8.076, 9.159, 7.776], [2.273, 6.777, 24.336], [7.873, 2.142, 15.507], [9.269, 6.776, 24.333], [9.139, 9.698, 18.971], [5.776, 5.641, 20.695], [4.044, 7.01, 20.241], [8.084, 7.267, 15.547], [7.575, 1.824, 20.283], [9.262, 3.967, 24.392], [2.268, 1.526, 24.342], [0.52, 2.818, 23.97], [0.524, 1.564, 22.387], [9.272, 4.431, 19.034], [9.275, 10.656, 22.873], [9.274, 1.528, 24.344], [0.519, 4.291, 22.584], [4.021, 8.066, 23.969], [7.474, 5.717, 18.726], [5.77, 8.185, 20.634], [5.77, 9.216, 24.396], [7.498, 7.02, 20.246], [5.766, 1.526, 24.329], [2.329, 9.67, 19.016], [7.529, 1.559, 22.386], [2.272, 5.404, 22.865], [9.191, 5.692, 20.724], [2.362, 5.676, 20.652], [2.239, 2.973, 20.439], [5.806, 4.274, 19.005], [0.473, 10.926, 18.81], [9.266, 5.402, 22.867], [7.507, 6.813, 22.386], [0.51, 7.054, 20.284], [3.972, 1.863, 20.227], [2.316, 10.916, 20.663], [5.764, 5.406, 22.869], [2.273, 3.968, 24.393], [2.252, 8.195, 20.391], [2.271, 9.218, 24.395], [9.273, 8.204, 20.331], [1.965, 5.096, 16.891], [7.466, 10.929, 18.762], [7.525, 9.537, 22.584], [7.62, 3.186, 18.803], [5.766, 6.774, 24.347], [9.224, 10.907, 20.687], [4.009, 1.557, 22.381], [0.481, 5.659, 18.937], [5.772, 10.648, 22.866], [5.763, 3.966, 24.393], [0.519, 3.159, 18.578], [4.022, 9.533, 22.576], [5.746, 10.924, 20.759], [4.016, 2.817, 23.962], [2.28, 4.476, 18.901], [4.018, 4.281, 22.568], [5.761, 2.888, 20.483], [7.52, 8.066, 23.971], [0.524, 9.537, 22.574], [0.525, 6.814, 22.382], [7.513, 4.286, 22.574], [0.531, 1.849, 20.258], [0.524, 8.07, 23.964], [2.272, 10.654, 22.867], [4.025, 6.81, 22.385], [5.771, 9.63, 19.261], [3.986, 3.221, 18.672], [9.388, 4.716, 16.854], [7.516, 2.82, 23.965], [9.276, 9.216, 24.396], [4.159, 5.733, 18.677], [9.349, 2.971, 20.536], [3.924, 10.871, 15.94], [9.638, 9.583, 16.839], [8.988, 5.702, 15.381], [7.516, 2.014, 10.067], [0.3, 1.852, 16.364], [7.352, 8.447, 18.635], [4.134, 8.482, 18.686], [2.882, 2.6, 15.314], [0.604, 5.56, 11.287], [5.678, 6.74, 16.603], [8.191, 2.797, 12.686], [1.824, 9.713, 16.871], [6.118, 4.059, 16.934], [7.493, 4.64, 14.815], [4.046, 10.956, 18.667], [8.258, 9.691, 14.647], [0.513, 7.359, 15.926], [6.828, 10.109, 10.176], [2.313, 6.294, 15.517]]}, "run_times": ["melt and quench of 2 cells with the learned potential PET-MAD, 64 runs (163 atoms): 2,052 to 5,131 s each on 4 vCPUs (AMD EPYC, Intel Xeon).", "r²SCAN relaxation, 128 runs (163 atoms): 124 to 1,197 s each on 16 vCPUs (AMD EPYC, Intel Xeon).", "HSE06 single point, 4 runs (163 atoms): 412 to 1,347 s each on 16 vCPUs (AMD EPYC, Intel Xeon)."]}